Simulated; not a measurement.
{"formula": "Cs3IrCl7", "space_group": "P4/mbm", "property": "magnetic ground state among collinear orders", "method": {"name": "r²SCAN+rVV10", "program": "The DFT code, and the DFT code for spin–orbit coupling, in r²SCAN's locally collinear form", "known_error": "On insulators without a U in our tests, it told rightly whether a magnet has a net moment or is an antiferromagnet in 124 of 135, missed measured ordered moments by 0.4 μB on average, and gave an order to 9 of 22 that really have none. Its competing phases and elements may have used any of our builds. Put on one zero, their energies agreed within 0.13 meV per atom in nine of ten, but about one magnetic run in fifty ended in another state."}, "notes": ["The moments are spins alone, and a site's is that within a sphere whose radius is about 0.4 of its atom's shortest bond. That holds only a third to three quarters of a 4d or 5d ion's spin.", "A label such as Cl3 counts that element's sites, in the structure's order.", "The values with spin–orbit coupling rest on a further run, with no atom moved and the spins started along c. All the others leave it out.", "Without a U, the gap in r²SCAN+rVV10 of a compound with moments on an open d shell can be several times too narrow.", "The magnetic orders were compared without spin–orbit coupling, which is strong on Ir, and can change which is lowest."], "caution": "Some of these results are doubtful; see the notes after them.", "values": {"magnetic_order": "antiferromagnetic", "kind_of_order_is_decided_in_this_method": true, "net_moment_μB_per_formula_unit": 0.0, "site_moments_μB": {"Ir": [0.54, -0.54], "Cl3": [0.05, -0.05]}, "with_spin_orbit": {"sizes_of_spin_moments_μB": {"Ir": 0.13}}, "without_it_on_the_same_k_points": {"sizes_of_spin_moments_μB": {"Ir": 0.54}}, "list_of_orders": [{"order": "the ground state's order (spins opposed in half of the Ir–Ir pairs at 6.97 Å and all at 7.08 Å)", "energy_meV_per_magnetic_atom": -4.5}, {"order": "spins opposed in none of the Ir–Ir pairs at 6.97 Å and all at 7.08 Å", "energy_meV_per_magnetic_atom": -4.3}, {"order": "spins opposed in all of the Ir–Ir pairs at 6.97 Å and all at 7.08 Å", "energy_meV_per_magnetic_atom": -3.3}, {"order": "parallel spins", "energy_meV_per_magnetic_atom": 0}]}, "structure": {"cell": {"a": 9.854, "c": 7.08}, "sites": [["Cs", "2a", 0, 0, 0], ["Cs", "4h", 0.1799, 0.6799, 0.5], ["Ir", "2d", 0, 0.5, 0], ["Cl", "2b", 0, 0, 0.5], ["Cl", "4g", 0.1689, 0.6689, 0], ["Cl", "8k", 0.3828, 0.8828, 0.2308]], "relaxed_in": "r²SCAN+rVV10", "starting_structure": "a calculated one from the Alexandria database"}, "ground_state": {"method": "r²SCAN+rVV10", "program": "The DFT code, and the DFT code for spin–orbit coupling, in r²SCAN's locally collinear form", "energy_above_hull_meV_per_atom": 32}, "notes_on_the_results": {"notes": ["By their coarse meshes of k-points, the list's energies can be several meV off.", "Spins are opposed in half of the Ir–Ir pairs at 6.97 Å and in all at 7.08 Å. The spins form (101) layers 2.9 Å apart, two up and two down. With its spins parallel, the net moment is 1.00 μB per formula unit, which counts the spin outside the spheres too.", "This is the lowest state found from seven collinear starts. The list's distances and energies, per Ir, are from rougher runs with fewer k-points, on the structure relaxed from parallel spins. With the full k-points, and relaxed only where that promised a gain, this state lies 4.4 meV per Ir below parallel spins. Relaxing this order promised next to no gain, so its structure is the one to which the parallel start relaxed. The list leaves out further states, from +0.6 up.", "The two runs' gaps are 0.54 eV with the coupling and 0.35 eV without it, and the gap that is given adds that change to the ground state's own.", "With spin–orbit coupling, Ir's spin density can point many ways within each atom, and r²SCAN has no unique form for that. The run with it takes the locally collinear form, which follows the spin's direction at each point. The gap and Ir's spin can depend strongly on that choice, and on the code. The projected form, which is the DFT code's default and takes only the spin along one axis, tends to give narrower gaps, and the multicollinear form wider ones. None is known to be the most accurate.", "The integral of the spin density's size, whatever its direction, is 1.08 μB per formula unit with the coupling and 1.09 without it."]}}